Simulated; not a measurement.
{"formula": "BiSnSbO6", "space_group": "P312", "property": "point defect", "of": {"defect": "O vacancy"}, "method": {"name": "DD-RSH-CAM supercell at one k-point, with the atoms held where r²SCAN left them after a search in PBEsol, and corrected for its size", "program": "Our DFT code for the hybrid's energies, with VASP 6.6.1 for the search and the defect's orbitals, our DFT code for the band gap and the permittivities, and pydefect 0.10.1 for the correction", "known_error": "Seven anion vacancies' levels were 0.2 eV from measured ones on average. Those checks against measurement, and any on this hybrid's levels in the notes, took its energies from VASP, and weren't repeated with our DFT code's, which are used here."}, "notes": ["Charges from +2 to −2 were calculated, in a supercell of 72 atoms whose images lie 9.9 Å apart. There, at one mean-value k-point, away from Γ, VASP relaxed eleven defect structures with PBEsol, and then, with r²SCAN, the best at each charge that the defect held. A relaxation stops, often at its first step in the second functional, once it is predicted to gain under 4 meV more in the first or 8 meV in the second, and that gain is counted. One that runs out of steps may have up to 50 meV left. The size correction (after Kumagai and Oba) uses a static permittivity of 23 to 25 by axis.", "In our tests on nine oxides of Zn, Cd or main-group metals, DD-RSH-CAM's gap was always wider than the measured one, by 0.7 eV on average. So this gap may be too wide, and levels may lie nearer one edge or both than is given.", "The remaining notes are on the crystal's structure and ground state.", "With spin–orbit coupling a gap in r²SCAN is usually too narrow, so it needn't be nearer the real one than the gap without."], "caution": "Some of these results are doubtful; see the notes after them.", "structure": {"cell": {"a": 5.357, "c": 4.965}, "sites": [["Bi", "1a", 0, 0, 0], ["Sn", "1d", "1/3", "2/3", 0.5], ["Sb", "1f", "2/3", "1/3", 0.5], ["O", "6l", 0.3697, 0.01, 0.2791]], "relaxed_in": "r²SCAN", "starting_structure": "a calculated one, made by putting other elements into a structure from the Materials Project or the Crystallography Open Database and relaxing it with the learned potential PET-OMat"}, "values": {"host_band_gap_eV": 4.21, "stable_charges": [2, 0, -2], "further_charges_may_be_stable": true, "transition_levels": [{"charges": "+2/0", "above_valence_band_eV": 2.24, "below_conduction_band_eV": 1.97}, {"charges": "0/-2", "above_valence_band_eV": 3.58, "below_conduction_band_eV": 0.63}]}, "ground_state": {"method": "r²SCAN", "program": "our DFT code", "energy_above_hull_meV_per_atom": 30, "magnetic_order": "none"}, "notes_on_the_results": {"notes": ["VASP then ran DD-RSH-CAM on five of the defect's structures and on the perfect cell, with the atoms held. Those are the states that were stable in r²SCAN or might become so, and the hybrid hasn't tested any other charge. The valence-band top is the perfect cell's highest level, moved by r²SCAN's step from its k-point to the true top, and the gap of 4.2 eV is DD-RSH-CAM's by our DFT code. These values leave out spin–orbit coupling, which narrows the ground state's gap by 0.39 eV. DD-RSH-CAM's share of exact exchange falls from 100% at short range to 21% at long range, which is the inverse of the crystal's electronic permittivity, and is half way between at 0.4 Å. Our DFT code then ran each of VASP's DD-RSH-CAM supercells again, with its own PAW files, starting from VASP's spins, and sought no other spin. The hybrid's energies and forces, the potentials for its size corrections and the perfect cell's levels are all our DFT code's. VASP's runs give only the shapes and heights of the defect's orbitals, which decide whether a state counts, and the atoms' shares of the spin.", "As the Fermi level rises through the gap, the defect's charge goes from +2 to 0, then −2. (+2/0) lies 2.24 eV above the valence-band top and 1.97 eV below the conduction-band bottom. It takes more than one electron at once (negative U), and there the charge +1 lies 0.26 eV higher. (0/−2) lies 3.58 eV above the valence-band top and 0.63 eV below the conduction-band bottom. It takes more than one electron at once, but there the charge −1 lies 0.06 eV higher, so near that a negative U isn't shown.", "Counting from the valence-band top, the study from r²SCAN's energies, in HSE06's gap of 3.4 eV, has (+2/0) at 1.50 eV; (0/−2) at 2.99 eV. That puts (+2/0) 1.94 eV and (0/−2) 0.46 eV below HSE06's conduction-band bottom.", "At a charge of +2, its nearest Sb (at first 1.99 Å away) moves about 0.3 Å outwards, its nearest Sn (at first 2.07 Å away) moves about 0.25 Å outwards, and its nearest Bi (at first 2.40 Å away) moves about 0.15 Å outwards. At a charge of 0, its nearest Sb (at first 1.99 Å away) moves about 0.2 Å inwards, its nearest Sn (at first 2.07 Å away) moves about 0.05 Å outwards, and its nearest Bi (at first 2.40 Å away) moves about 0.05 Å outwards. At a charge of −2, its nearest Sb (at first 1.99 Å away) moves about 0.1 Å inwards, its nearest Sn (at first 2.07 Å away) moves about 0.35 Å inwards, and its nearest Bi (at first 2.40 Å away) moves by under 0.05 Å on average.", "At a charge of −2, DD-RSH-CAM leaves a force of 0.9 eV/Å, net of any in the perfect cell, on an atom, so that state might gain up to some tenths of an eV by relaxing.", "Another form of this crystal is 1 meV per atom lower, so this one may be unstable to a distortion that this supercell can't hold.", "The remaining notes are on the crystal's structure and ground state.", "Without spin–orbit coupling, a wide gap in r²SCAN of an oxide of Bi is typically within about 10% of the measured edge of absorption."]}, "run_times": {"this_property": ["Our DFT code, r²SCAN DFPT permittivity and Born charges with their ground state (9 atoms, 96 k-points, further k-points of its own for the field's response): 19 s on 4 vCPUs (Intel Xeon 6975P-C).", "Our DFT code, RPA@r²SCAN dielectric matrix at one q-point with its ground state (9 atoms, 2×2×2 k-mesh, 1,108 empty bands, 150 eV screening cutoff): 18 s on 16 vCPUs (Intel Xeon).", "Our DFT code, DD-RSH-CAM single point (9 atoms, 96 k-points): 42 s on 16 vCPUs (Intel Xeon).", "Our DFT code, DD-RSH-CAM's screened stand-in single point with band energies (9 atoms, 96 k-points, bands at 2 k-points): 89 s on 16 vCPUs (Intel Xeon).", "Our DFT code, r²SCAN single point (9 atoms, 96 k-points): 7 s on 4 vCPUs (AMD EPYC).", "Our DFT code, HSE06 single point with band energies (9 atoms, 96 k-points, bands at 2 k-points): 46 s on 16 vCPUs (Intel Xeon).", "Our DFT code, r²SCAN single point with band energies (9 atoms, 150 k-points, bands at 4 k-points): 14 s on 4 vCPUs (Intel Xeon).", "Our DFT code, r²SCAN DFPT Γ-point phonons, permittivity and Born charges with their ground state (9 atoms, 96 k-points, further k-points of its own for the field's response): 39 s on 16 vCPUs (Intel Xeon).", "pydefect, finite-size charge corrections, 21 runs: 2 to 5 s each on 4 vCPUs, summing to 53 s.", "Our DFT code, DD-RSH-CAM single point of a supercell, 6 runs (1 k-point): from 3.6 min (71 atoms) to 15 min (71 atoms, spin-polarised) on 4 vCPUs (Intel Xeon), summing to 58 min.", "Its runs, timed or not, include those on the perfect crystal, and the semilocal search for the defect's structures."]}}